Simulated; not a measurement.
{"formula": "Sr2NiCuGe4", "space_group": "Amm2", "property": "plasma frequency and Fermi velocity", "method": {"name": "r²SCAN", "program": "The DFT code and BoltzTraP2 26.3.1", "known_error": "In our tests on 28 metals, its plasma frequencies missed the measured ones by 13% in the median and were mostly too high, most of all in the magnets Fe and FeSn, at 1.7 and 2.6 times the measured."}, "notes": ["BoltzTraP2 interpolated the bands from 1454 irreducible k-points. The sums over the Fermi surface are at 300 K, without spin–orbit coupling. The plasma frequency is Drude's, unscreened. All electrons are taken to have one mean free path λ, which isn't calculated. Correlations that make electrons heavier are left out."], "values": {"plasma_frequency_eV": 4.29, "rms_fermi_velocity_1e5_m_per_s": 5.94, "resistivity_times_mean_free_path_1e-16_ohm_m2": 16.5, "lowest_plasma_frequency_eV": 3.24, "highest_plasma_frequency_eV": 5.09, "resistivity_times_mean_free_path_along_best_axis_1e-16_ohm_m2": 11.7, "resistivity_times_mean_free_path_along_worst_axis_1e-16_ohm_m2": 29.9}, "structure": {"cell": {"a": 4.166, "b": 4.44, "c": 17.479}, "sites": [["Sr", "2a", 0, 0, 0], ["Sr", "2b", 0.5, 0, 0.2157], ["Ni", "2a", 0, 0, 0.7903], ["Cu", "2b", 0.5, 0, 0.432], ["Ge", "2a", 0, 0, 0.3566], ["Ge", "2a", 0, 0, 0.6538], ["Ge", "2b", 0.5, 0, 0.5707], ["Ge", "2b", 0.5, 0, 0.856]], "relaxed_in": "r²SCAN", "starting_structure": "a calculated one from the Open Quantum Materials Database"}, "ground_state": {"method": "r²SCAN", "program": "dft", "energy_above_hull_meV_per_atom": 27, "magnetic_order": "none"}, "notes_on_the_results": {"notes": ["The plasma frequency is 5.09 eV along a, 4.34 along b and 3.24 along c, with a root mean square of 4.29. On their own k-mesh, these sums have 0.40 states per eV and atom at the Fermi level.", "The resistivity times λ is 11.7 × 10⁻¹⁶ Ω m² along a, 15.8 along b and 29.9 along c, with a harmonic mean of 16.5."]}, "run_times": {"this_property": ["r²SCAN single point with band energies (8 atoms, 270 k-points, bands at 88 k-points): 31 s on 4 vCPUs (AMD EPYC).", "r²SCAN single point with band energies, 6 runs (8 atoms, 270 k-points): from 8 s (bands at 216 k-points) to 47 s (bands at 1,454 k-points) on 16 vCPUs (AMD EPYC), summing to 2.7 min.", "BoltzTraP2, band interpolation and Boltzmann transport, 4 runs (8 atoms, 4 bands): from 3 s (88 irreducible k-points) to 12 s (1,454 irreducible k-points) on 4 vCPUs (AMD EPYC), summing to 24 s.", "Together these used 46 vCPU-minutes."]}}